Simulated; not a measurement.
{"formula": "Gd0.25Y0.75AlO3", "space_group": "Pnma", "property": "random alloy", "of": {"alloy": "Gd1-xYxAlO3", "x": 0.75}, "method": {"name": "r²SCAN on a special quasirandom cell of 80 atoms, at 0 K and without the entropy of mixing; the gap is HSE06's without spin–orbit coupling, from that cell's highest filled level to its lowest empty one", "program": "The DFT code, and icet 4.0 for the arrangement"}, "notes": ["The gap is that of one small arrangement, whose outermost levels may lie on a few atoms, so it can differ in a larger cell.", "In our tests two codes' mixing energies differed by up to 1.3 meV per atom, which here would be 0.03 eV in the interaction parameter.", "r²SCAN can choose the wrong magnetic order for an end member, or give one to a crystal that really has none.", "The cell holds only 4 Gd atoms, so it is a rough stand-in for a random alloy.", "The distances are means over each shared site's 8 nearest atoms.", "Our list of phases has no other structure of this formula, so none was compared."], "structure": {"cell": {"a": 5.322, "b": 7.395, "c": 5.197}, "sites": [[{"Gd": 0.25, "Y": 0.75}, "4c", 0.0498, 0.25, 0.4887], ["Al", "4a", 0, 0, 0], ["O", "4c", 0.4798, 0.25, 0.5816], ["O", "8d", 0.2084, 0.5431, 0.7083]], "relaxed_in": "r²SCAN", "starting_structure": "one between the relaxed GdAlO3 and YAlO3, both begun in the structure of GdAlO3, which is a measured one from the Crystallography Open Database"}, "values": {"band_gap_eV": 7.24, "mixing_energy_meV_per_atom": 1.3, "interaction_parameter_eV_per_shared_site": 0.034, "formation_energy_eV_per_atom": -3.622, "net_spin_moment_μB_per_atom": 0.0, "mean_sizes_of_spin_moments_in_atomic_spheres_μB": {"Gd": 6.86}, "density_g_per_cm3": 5.88, "volume_Å3_per_atom": 10.23, "volume_above_vegards_law_percent": 0.0, "mean_nearest_neighbour_distances_Å": {"Gd–O": 2.43, "Y–O": 2.41}}, "ground_state": {"method": "r²SCAN", "program": "dft", "energy_above_hull_meV_per_atom": 1}, "notes_on_the_results": {"notes": ["The cell's spins were started in the antiferromagnetic order that was found for GdAlO3. No other start was tried, so a lower state may exist, and a real alloy's spins may be disordered. The mixing energy is taken from each end member's own lowest state, which for YAlO3 has no moments.", "The structure is the supercell's average, in GdAlO3's symmetry, and the atoms lie up to 0.04 Å from its sites. A learned potential took the relaxation's first steps, and DFT finished it.", "The formation energy is relative to hcp Y (ferromagnetic in r²SCAN, unlike the real metal; the moments lower it by about 40 meV per atom), ferromagnetic hcp Gd, fcc Al and O₂ molecules."], "on_the_method": {"known_error": "In our tests on 19 crystals other than halides to which it gave over 6 eV, HSE06 missed the measured gap, mostly an edge of absorption, by 0.65 eV on average, and was usually too narrow."}}, "run_times": {"this_property": ["r²SCAN single point, 13 runs (20 atoms): from 13 s (54 k-points, spin-polarised, light settings) to 69 s (200 k-points, spin-polarised) on 4 vCPUs, summing to 4.5 min.", "r²SCAN single point, 10 runs (spin-polarised): from 7 s (40 atoms, 3×3×3 k-mesh, light settings) to 3.0 min (80 atoms, 48 k-points) on 16 vCPUs (AMD EPYC), summing to 4.6 min.", "r²SCAN relaxation, 3 runs: from 8 s (20 atoms, 54 k-points, spin-polarised, 6 steps) to 3.2 min (80 atoms, 3×3×3 k-mesh, spin-polarised, 5 steps) on 16 vCPUs (AMD EPYC), summing to 3.5 min.", "r²SCAN single point with band energies, 4 runs: from 8 s (20 atoms, 54 k-points, bands at 80 k-points) to 4.6 min (80 atoms, 48 k-points, bands at 37 k-points, spin-polarised) on 16 vCPUs (AMD EPYC), summing to 9.1 min.", "r²SCAN single point with band energies, 3 runs (20 atoms): from 16 s (54 k-points, bands at 12 k-points) to 2.5 min (200 k-points, bands at 18 k-points, spin-polarised) on 4 vCPUs, summing to 4.5 min.", "The learned potential PET-MAD, first guess at the structure, which DFT may not use (20 atoms): 11 s on 4 vCPUs (Intel Xeon).", "The learned potential PET-OMat, relaxations of the shaken end members, with the choice of their supercell (80 atoms): 16 s on 4 vCPUs (Intel Xeon).", "icet and the learned potential PET-OMat, search for a special quasirandom structure, and its relaxation to start DFT from (80 atoms): 19 s on 4 vCPUs (Intel Xeon).", "HSE06 single point (80 atoms, 8 k-points, spin-polarised): 1.9 min on 32 vCPUs (AMD EPYC).", "Together these used 6.2 vCPU-hours.", "Its runs, timed or not, include those on its pure end members."]}}